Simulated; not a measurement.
{"formula": "CsCo(SeO4)2", "space_group": "P-1", "property": "orbital make-up of the electronic states", "method": {"name": "r²SCAN+U (U = 2.3 eV on Co), with Löwdin's projections of the states", "program": "our DFT code", "known_error": "In our tests on eleven compounds of Cr to Ni, VASP's U, which acts on other orbitals than our DFT code's, gave the d states 1 to 9 points more of the valence edge, in one made the lowest empty state another band's, and moved the d states' centre up by up to 0.4 eV and the anion's p down by up to 0.6 in the five where those were compared, while another choice of orbitals often changes a share by 10 to 60% of itself."}, "notes": ["Our DFT code projects the states on free atoms' orbitals, made orthogonal by Löwdin's method, and our own script averages over energy, so counts and shares are approximate.", "A shell's centre is the mean energy of the middle 80% of its filled states, over all its element's atoms, and its marks are the means around their 10% and 90% points. Its count includes its share of the bonds, so a formally empty shell has one too.", "What a shell has below the lowest energy that is counted, as in the 2s bands of N, O and F, is left out, so its count can be short.", "Energies are from the valence-band top, and states are counted down to −12 eV, or −17 for Cs 5p. A shell may have gaps between its marks, so its centre is a mean and needn't be a level. Weight in a distant band can pull a mark far out, and the centre too.", "The U lowers the filled states of the shell that it acts on and raises the empty ones, so these figures depend on its size.", "The shares of the highest filled and the lowest empty state are means over any states that are degenerate with them. Those within 0.3 eV can differ, since a flatter band nearby can outweigh that state.", "The rest of the states lies in shells that aren't named, such as most elements' outer s, or in no orbital, as between the atoms. Most metals' empty p shells aren't projected on, so their neighbours' counts and shares take in part of that weight.", "The empty d shell of Cs isn't projected on, so the other atoms' shares take in part of that weight.", "These states are calculated without spin–orbit coupling, which would split Cs 5p and Se 4p.", "The remaining notes are on the crystal's structure and ground state.", "The crystal's structure is within 0.1 Å of space group P-3.", "In our tests on oxides, the gap in r²SCAN with a U missed measured ones by 0.5 eV on average, and was about as often too wide as too narrow.", "r²SCAN+U can choose the wrong magnetic order, or give one to a crystal that really has none.", "With a U, an order of the d orbitals can distort a crystal far more than it really does."], "caution": "The crystal's structure or ground state is in some doubt; see the notes after the results.", "structure": {"cell": {"a": 4.968, "b": 5.014, "c": 9.105, "alpha": 89.82, "beta": 89.72, "gamma": 60.32}, "sites": [["Cs", "1a", 0, 0, 0], ["Co", "1b", 0, 0, 0.5], ["Se", "2i", 0.3335, 0.3367, 0.6875], ["O", "2i", 0.0388, 0.2991, 0.6297], ["O", "2i", 0.3047, 0.6624, 0.6284], ["O", "2i", 0.3324, 0.9596, 0.3685], ["O", "2i", 0.333, 0.3371, 0.8655]], "relaxed_in": "r²SCAN+U (U = 2.3 eV on Co)", "starting_structure": "a calculated one, made by putting other elements into a structure from the Materials Project or the Crystallography Open Database and relaxing it with the learned potential PET-OMat"}, "values": {"filled_shells": {"Cs 5p": {"electrons_per_atom": 6.0, "centre_eV": -5.23, "lower_mark_eV": -5.6, "upper_mark_eV": -4.3}, "Co 3d": {"electrons_per_atom": 6.7, "centre_eV": -4.61, "lower_mark_eV": -7.0, "upper_mark_eV": -1.1}, "Se 4p": {"electrons_per_atom": 1.4, "centre_eV": -5.23, "lower_mark_eV": -6.7, "upper_mark_eV": -2.6}, "O 2p": {"electrons_per_atom": 4.9, "centre_eV": -2.19, "lower_mark_eV": -6.3, "upper_mark_eV": -0.3}}, "shares_within_0.3_eV_of_the_valence_band_top_percent": {"O 2p": 91, "Co 3d": 7, "the rest": 2}, "shares_within_0.3_eV_of_the_conduction_band_bottom_percent": {"Co 3d": 80, "O 2p": 17, "Se 4p": 1, "the rest": 2}, "shares_of_the_highest_filled_state_percent": {"O 2p": 92, "Co 3d": 6, "the rest": 2}, "shares_of_the_lowest_empty_state_percent": {"Co 3d": 85, "O 2p": 11, "Se 4p": 2, "the rest": 2}, "other_spins_edge_below_the_valence_band_top_eV": 0.02, "other_spins_edge_above_the_conduction_band_bottom_eV": 2.85, "top_and_bottom_have_opposite_spins": true}, "ground_state": {"method": "r²SCAN+U", "program": "our DFT code", "energy_above_hull_meV_per_atom": 9, "magnetic_order": "ferromagnetic", "kind_of_order_is_decided_in_this_method": false}, "notes_on_the_results": {"notes": ["The highest energy at which Cs 5p holds most of the states is −5.12 eV, with no empty range between that and the next filled states.", "The remaining notes are on the crystal's structure and ground state.", "The crystal's relaxation began in space group P-3 with 12 atoms in the primitive cell, and didn't keep that symmetry.", "Another structure of this formula, one built by analogy with a form of CsMnSe₂O₈, in space group C2/m, lies 5 meV per atom below the crystal.", "The magnetic order is undecided, since the lowest states are too close to rank with confidence.", "The electrons with a U may settle in several states, and this is the lowest that a search found in this cell."]}, "run_times": {"this_property": ["Our DFT code, r²SCAN+U single point with density of states (12 atoms, 108 k-points, 1,014-point k-mesh for the density of states, spin-polarised): 1.9 min on 16 vCPUs (Intel Xeon)."]}}